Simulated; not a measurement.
{"formula": "CsRb2Mn3Cl9", "space_group": "R-3m", "property": "effective masses", "method": {"name": "r²SCAN+U+rVV10 without spin–orbit coupling or phonons, as the bare bands' conductivity masses, averaged over each edge's carriers at 300 K", "program": "The DFT code and BoltzTraP2 26.3.1"}, "notes": ["A carrier's mass is the harmonic mean over directions.", "The distance to the next band is the least at one k-point, among the states within 0.1 eV of the edge.", "Spin–orbit coupling splits a degenerate valence top, and can make the holes' density-of-states mass lighter.", "The moments are held in their order, which a real crystal may have lost at 300 K. Another order, even of nearly the same energy, can halve or double a heavy mass.", "Values are capped at 50 mₑ. A heavier mass is only rough, and the interpolation's noise can make it far too light.", "These masses can depend strongly on the U, and with the same U two codes differed by a quarter in one of our tests. Real carriers in such a crystal may hop as small polarons, which are left out.", "The remaining notes are on the crystal's structure and ground state.", "In our tests on five chlorides and bromides, the gap in r²SCAN with a U was up to 1.5 eV too narrow.", "r²SCAN+U+rVV10 can choose the wrong magnetic order, or give one to a crystal that really has none."], "caution": "Some of these results are doubtful; see the notes after them.", "values": {"electron_mass_mₑ": 6.2, "electron_masses_by_direction_mₑ": {"in the ab plane": 4.2, "along c": "over 50"}, "electron_density_of_states_mass_mₑ": 4.3, "effective_density_of_conduction_states_at_300_K_per_cm3": 2.3e+20, "distance_to_the_next_conduction_band_of_its_spin_eV": 0.03, "hole_mass_mₑ": 7.4, "hole_masses_by_direction_mₑ": {"in the ab plane": 4.9, "along c": "over 50"}, "hole_density_of_states_mass_mₑ": 12, "effective_density_of_valence_states_at_300_K_per_cm3": 1e+21, "distance_to_the_next_valence_band_of_its_spin_eV": 0.0}, "structure": {"cell": {"a": 7.129, "c": 27.056}, "sites": [["Cs", "3a", 0, 0, 0], ["Rb", "6c", 0, 0, 0.2208], ["Mn", "3b", 0, 0, 0.5], ["Mn", "6c", 0, 0, 0.3856], ["Cl", "9e", 0.5, 0, 0], ["Cl", "18h", 0.1626, 0.8374, 0.5564]], "relaxed_in": "r²SCAN+U+rVV10 (U = 1.7 eV on Mn)", "starting_structure": "a calculated one, made by putting other elements into a structure from the Materials Project or the Crystallography Open Database and relaxing it with the learned potential PET-OMat"}, "ground_state": {"method": "r²SCAN+U+rVV10", "program": "dft", "energy_above_hull_meV_per_atom": 4, "magnetic_order": "antiferromagnetic"}, "notes_on_the_results": {"notes": ["Electrons: 4.21 mₑ in the ab plane and 160 along c, with a harmonic mean of 6.23. Their density-of-states mass, with all bands and valleys, is 4.34 mₑ. At the edge's own wavevector, the next band of its spin lies 0.05 eV higher. Among the states within 0.1 eV of the edge, that vertical distance falls to about 0.03 eV.", "Holes: 4.94 mₑ in the ab plane and 2300 along c, with a harmonic mean of 7.40. Their density-of-states mass, with all bands and valleys, is 11.7 mₑ. Two bands of one spin meet at the edge, to within 5 meV.", "The magnetic cell is twice as large as the crystal's primitive cell. That folds the bands, so the next band can be the same one, brought from another wavevector."], "on_the_method": {"known_error": "We have no test on magnets or on bands as narrow as its electrons' and holes', whose masses depend strongly on the functional and the U, and whose real carriers often hop as small polarons."}}, "run_times": {"this_property": ["r²SCAN+U+rVV10 single point with band energies, 7 runs (30 atoms, 64 k-points, spin-polarised): from 12 s (bands at 14 k-points) to 4.2 min (bands at 160 k-points) on 16 vCPUs, summing to 15 min.", "BoltzTraP2, band interpolation and Boltzmann transport (30 atoms, 34 bands, 164 irreducible k-points): 7 s on 4 vCPUs (AMD EPYC).", "Together these used 4.0 vCPU-hours."]}}